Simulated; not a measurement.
{"formula": "Ti2AlC", "space_group": "P6_3/mmc", "property": "the elastic constants, and the bulk, shear and Young's moduli", "method": {"name": "small strains, starting from the crystal as relaxed in LAK", "program": "VASP 6.6.1", "run_in": "LAK", "as_run": ["VASP strained the relaxed crystal, in LAK."], "in_general": "The cell is strained slightly along each independent direction, its atoms are relaxed, and the elastic constants are read from the stresses, in the ground state's own method and magnetic order. The moduli are Hill's means for a dense polycrystal at 0 K. They say how a perfect crystal gives at first, and nothing of when it yields or breaks. Our DFT code, VASP or ABINIT gives the forces and stresses, and our own scripts fit the constants to them. Outside our DFT code they also relax the atoms, and they correct VASP's stress for its cutoff."}, "notes": ["VASP strained the relaxed crystal, in LAK."], "values": {"bulk_modulus_in_GPa": 148, "shear_modulus_in_GPa": 126, "Young's_modulus_in_GPa": 295}, "structure": {"cell": {"a": 3.07, "c": 13.776}, "sites": [["Ti", "4f", "1/3", "2/3", 0.5839], ["Al", "2c", "1/3", "2/3", 0.25], ["C", "2a", 0, 0, 0]], "relaxed_in": "LAK", "starting_structure": "a calculated one from the Materials Project"}, "notes_on_the_results": {"notes": ["Elastic constants in GPa (atoms relaxed under strains of about 2%, x along a and y in the plane of a and b): C₁₁ = 328, C₁₂ = 65.1, C₁₃ = 62.6, C₃₃ = 300, C₄₄ = 123.", "A polycrystal, by Hill's mean: bulk modulus 148 GPa, shear modulus 126 GPa, Young's modulus 295 GPa, Poisson's ratio 0.17."]}, "run_times": {"this_calculation": ["The learned potential PET-OMat, finite-difference Hessian to precondition DFT's relaxation, 4 runs (8 atoms): 6 to 7 s each on 4 vCPUs (AMD EPYC), summing to 25 s.", "VASP, LAK relaxation in a fixed cell for the elastic constants, 2 runs (8 atoms, 2,420 k-points): 6.1 min (3 steps) and 10 min (4 steps) on 16 vCPUs.", "VASP, LAK relaxation in a fixed cell for the elastic constants, 2 runs (8 atoms, 2,420 k-points): 27 min (3 steps) and 29 min (4 steps) on 32 vCPUs (AMD EPYC).", "Together these used 34 vCPU-hours."]}}